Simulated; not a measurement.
{"formula": "Ca4IrSb", "space_group": "C2/c", "property": "magnetic moments under pressure", "method": {"name": "r²SCAN, from cells of slightly less and more volume with the shape and atoms relaxed, at 0 K", "program": "dft", "known_error": "In our tests of r²SCAN on three strongly magnetic metals, the net moment's fall with pressure was within 12% of the measured one in two of them, but three times too small in YFe₂, and in 29 crystals whose d ln m/d ln V was 1 or more, another meta-GGA found no magnetic order in half, and typically differed by a factor of two in the rest."}, "notes": ["The values leave out spin–orbit coupling."], "caution": "Some of these results are doubtful; see the notes after them.", "values": {"log_moment_slope_with_log_volume": -1.52, "hydrostatic_bulk_modulus_GPa": 30.6}, "structure": {"cell": {"a": 9.355, "b": 13.842, "c": 6.336, "beta": 118.74}, "sites": [["Ca", "8f", 0.1144, 0.1682, 0.0778], ["Ca", "8f", 0.2205, 0.4396, 0.3073], ["Ir", "4e", 0, 0.0009, 0.25], ["Sb", "4e", 0, 0.6339, 0.25]], "relaxed_in": "r²SCAN", "starting_structure": "a calculated one from the Alexandria database"}, "ground_state": {"method": "r²SCAN", "program": "dft", "energy_above_hull_meV_per_atom": 44, "magnetic_order": "ferromagnetic", "kind_of_order_is_decided_in_this_method": false}, "notes_on_the_results": {"notes": ["With 2% less and more volume (steps of 0.02 in ln V), and the shape and atoms relaxed, in the same magnetic order, the pressure changes by +0.63 and −0.59 GPa, which is a bulk modulus of 30.6 GPa. Each 1% of volume changes a by 0.42%, b by 0.33% and c by 0.47%, and the angles too.", "The integral of the spin density's size, which is 0.12 μB per atom, changes by +2.89% when squeezed and by −3.21% when stretched, so d ln m/d ln V is −1.52. The net moment changes by +0.015 and −0.014 μB per formula unit.", "Its elastic constants didn't settle whether the structure is mechanically stable, and these results are for it with its symmetry kept.", "The remaining notes are on the crystal's structure and ground state.", "The magnetic order is undecided, since a rougher run with opposed spins, which are slight within the atomic spheres, ended near or below parallel spins and wasn't followed up. DFT often gives a metal weak moments that the real one lacks, so this one's may not be real."]}, "run_times": {"this_property": ["r²SCAN relaxation in a fixed cell, 9 runs (12 atoms, 288 k-points, spin-polarised): from 75 s (3 steps) to 4.0 min (4 steps) on 16 vCPUs, summing to 25 min."]}}